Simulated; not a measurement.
{"formula": "La6IrGe2", "space_group": "P-62m", "property": "relaxed structure and formation energy", "method": {"name": "r²SCAN", "program": "dft", "known_error": "On alloys and other crystals with few anions or none in our tests, it missed measured formation enthalpies by 0.05 eV per atom and volumes by 1.5% on average. Its competing phases and elements may have used any of our builds. Put on one zero, their energies agreed within 0.13 meV per atom in nine of ten, but about one magnetic run in fifty ended in another state."}, "notes": ["A learned potential took the relaxation's first steps, and DFT finished it. No distortion of lower symmetry was looked for, except any that an order of spins or orbitals brings, so the crystal may be unstable against one.", "The values with spin–orbit coupling rest on a further run, with no atom moved. All the others leave it out.", "The hull is built from a list of measured and predicted phases of these elements, in the same method. Most of those were relaxed by a learned potential and then loosely by DFT, which in a few left the potential's cell as it was.", "In our tests the cohesive energies of 22 transition metals missed by 0.4 eV per atom on average, and a compound carries its elements' errors in proportion.", "The states at the Fermi level are averaged over about 0.1 eV.", "A label such as La1 counts that element's sites, in the structure's order.", "The formation energy is relative to double hcp La, fcc Ir and diamond Ge.", "Our list of phases has no other structure of this formula, so none was compared."], "values": {"formation_energy_eV_per_atom": -0.7, "energy_above_hull_meV_per_atom": 66, "cohesive_energy_eV_per_atom": 4.97, "band_gap_eV": 0.0, "states_at_fermi_level_per_eV_per_atom": 1.24, "unenhanced_sommerfeld_coefficient_mJ_per_K2_per_mol_of_atoms": 2.92, "density_g_per_cm3": 7.51, "volume_Å3_per_atom": 28.77, "magnetic_order": "none", "formation_energy_with_spin_orbit_eV_per_atom": -0.697, "band_gap_with_spin_orbit_eV": 0.0, "states_at_fermi_level_with_spin_orbit_per_eV_per_atom": 1.21, "dimensions_of_bonding": 3, "is_polar": false, "nearest_neighbours_Å": {"La–Ir": 2.98, "La–Ge": 3.16}, "neighbours": {"La1": "4 Ge at 3.31 Å, 6 La (2 at 3.50 and 4 at 3.79 Å) and 1 Ir at 3.51 Å", "La2": "2 Ir at 2.98 Å, 2 Ge at 3.16 Å and 8 La (2 at 3.39, 2 at 3.50 and 4 at 3.79 Å)", "Ir": "9 La (6 at 2.98 and 3 at 3.51 Å)", "Ge": "9 La (3 at 3.16 and 6 at 3.31 Å) [tricapped trigonal prism]"}, "lowest_mixture_of_other_formulas": [{"formula": "La5IrGe2", "space_group": "Pnma", "share_of_atoms": 0.889, "formation_energy_eV_per_atom": -0.861, "structure_is_by_analogy": true}, {"formula": "La", "share_of_atoms": 0.111}], "energy_above_that_mixture_meV_per_atom": 66}, "structure": {"cell": {"a": 8.146, "c": 4.506}, "sites": [["La", "3f", 0.4304, 0, 0], ["La", "3g", 0.7599, 0, 0.5], ["Ir", "1a", 0, 0, 0], ["Ge", "2d", "1/3", "2/3", 0.5]], "relaxed_in": "r²SCAN", "before_relaxation": {"source": "a calculated one from the Open Quantum Materials Database", "space_group": "P-62m", "cell": {"a": 8.257, "c": 4.379}, "sites": [["La", "3f", 0.4162, 0, 0], ["La", "3g", 0.7523, 0, 0.5], ["Ir", "1a", 0, 0, 0], ["Ge", "2d", "1/3", "2/3", 0.5]]}}, "notes_on_the_results": {"notes": ["No lower state came from starting with parallel or opposed spins. The first, coarse run had moments, which died in the relaxation."]}, "run_times": {"relaxation_and_ground_state": ["The learned potential PET-MAD, first guess at the structure, which DFT may not use (9 atoms): 26 s on 4 vCPUs (AMD EPYC).", "r²SCAN single point, 12 runs (9 atoms): from 13 s (250 k-points, light settings) to 88 s (225 k-points, spin-polarised, light settings) on 4 vCPUs (AMD EPYC), summing to 7.2 min.", "r²SCAN single point, 8 runs (spin-polarised, light settings): from 24 s (9 atoms, 225 k-points) to 72 s (18 atoms, 180 k-points) on 16 vCPUs (AMD EPYC), summing to 5.6 min.", "r²SCAN relaxation, 2 runs (9 atoms, 225 k-points, spin-polarised, 6 steps): 62 to 64 s each on 16 vCPUs (AMD EPYC).", "r²SCAN single point with band energies (9 atoms, 225 k-points, bands at 98 k-points): 15 s on 16 vCPUs (AMD EPYC).", "r²SCAN single point with density of states (9 atoms, 112 k-points, 896-point k-mesh for the density of states): 27 s on 4 vCPUs (AMD EPYC).", "r²SCAN+SOC single point with density of states (9 atoms, 112 k-points, 896-point k-mesh for the density of states): 31 s on 16 vCPUs (AMD EPYC).", "Together these used 2.8 vCPU-hours."]}}